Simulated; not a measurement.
{"formula": "MnRh6Pd", "space_group": "P4/mmm", "property": "relaxed structure and formation energy", "method": {"name": "r²SCAN", "program": "dft", "known_error": "On magnetic metals in our tests, it missed measured formation enthalpies by 0.08 eV per atom and volumes by 2% on average. Its competing phases and elements may have used any of our builds. Put on one zero, their energies agreed within 0.13 meV per atom in nine of ten, but about one magnetic run in fifty ended in another state."}, "notes": ["A learned potential took the relaxation's first steps, and DFT finished it. No distortion of lower symmetry was looked for, except any that an order of spins or orbitals brings, so the crystal may be unstable against one.", "The hull is built from a list of measured and predicted phases of these elements, in the same method. Most of those were relaxed by a learned potential and then loosely by DFT, which in a few left the potential's cell as it was.", "In our tests the cohesive energies of 22 transition metals missed by 0.4 eV per atom on average, and a compound carries its elements' errors in proportion.", "The states at the Fermi level are averaged over about 0.1 eV.", "A label such as Rh1 counts that element's sites, in the structure's order.", "Our list of phases has no other structure of this formula, so none was compared.", "r²SCAN can give a metal moments that are too large, or that the real one lacks, and can choose the wrong order."], "values": {"formation_energy_eV_per_atom": -0.063, "energy_above_hull_meV_per_atom": 86, "cohesive_energy_eV_per_atom": 5.06, "band_gap_eV": 0.0, "states_at_fermi_level_per_eV_per_atom": 1.45, "unenhanced_sommerfeld_coefficient_mJ_per_K2_per_mol_of_atoms": 3.41, "density_g_per_cm3": 11.67, "volume_Å3_per_atom": 13.85, "magnetic_order": "antiferromagnetic", "kind_of_order_is_decided_in_this_method": true, "net_moment_μB_per_formula_unit": 0.0, "dimensions_of_bonding": 3, "is_polar": false, "nearest_neighbours_Å": {"Mn–Rh": 2.67, "Rh–Rh": 2.67, "Rh–Pd": 2.69}, "neighbours": {"Mn": "12 Rh (8 at 2.67 and 4 at 2.69 Å) [cuboctahedron]", "Rh1": "8 Rh at 2.67 Å and 4 Mn at 2.69 Å [cuboctahedron]", "Rh2": "4 Pd at 2.69 Å and 8 Rh at 2.72 Å [cuboctahedron]", "Rh3": "2 Mn at 2.67 Å, 8 Rh (2 at 2.67, 4 at 2.69 and 2 at 2.72 Å) and 2 Pd at 2.72 Å [cuboctahedron]", "Pd": "12 Rh (4 at 2.69 and 8 at 2.72 Å) [cuboctahedron]"}, "shortest_distances_of_other_pairs_Å": {"Mn–Mn": 3.81, "Pd–Pd": 3.81, "Mn–Pd": 3.81}, "lowest_mixture_of_other_formulas": [{"formula": "MnRh7", "space_group": "Fm-3m", "share_of_atoms": 0.5, "formation_energy_eV_per_atom": -0.129, "structure_is_by_analogy": true}, {"formula": "Rh", "share_of_atoms": 0.312}, {"formula": "MnPd2", "space_group": "Pnma", "share_of_atoms": 0.188, "formation_energy_eV_per_atom": -0.454, "structure_is_from": "the Materials Project"}], "energy_above_that_mixture_meV_per_atom": 86}, "structure": {"cell": {"a": 3.811, "c": 7.629}, "sites": [["Mn", "1a", 0, 0, 0], ["Rh", "1c", 0.5, 0.5, 0], ["Rh", "1d", 0.5, 0.5, 0.5], ["Rh", "4i", 0, 0.5, 0.2454], ["Pd", "1b", 0, 0, 0.5]], "relaxed_in": "r²SCAN", "before_relaxation": {"source": "a calculated one from the Alexandria database", "space_group": "P4/mmm", "cell": {"a": 3.837, "c": 7.675}, "sites": [["Mn", "1a", 0, 0, 0], ["Rh", "1c", 0.5, 0.5, 0], ["Rh", "1d", 0.5, 0.5, 0.5], ["Rh", "4i", 0, 0.5, 0.2428], ["Pd", "1b", 0, 0, 0.5]]}}, "notes_on_the_results": {"notes": ["The formation energy is relative to antiferromagnetic δ-Mn (lower in r²SCAN than its usual form), fcc Rh and fcc Pd (ferromagnetic in r²SCAN, unlike the real metal; the moments lower that metal by about 10 meV per Pd atom)."]}, "run_times": {"relaxation_and_ground_state": ["The learned potential PET-OMat, first guess at the structure, which DFT may not use (8 atoms): 8 s on 4 vCPUs (AMD EPYC).", "r²SCAN single point, 2 runs (8 atoms, spin-polarised): 20 s (72 k-points) and 37 s (384 k-points, light settings) on 4 vCPUs (AMD EPYC).", "r²SCAN relaxation, 2 runs (spin-polarised, 5 steps): 10 s (8 atoms, 384 k-points) and 19 s (16 atoms, 245 k-points) on 16 vCPUs (AMD EPYC).", "r²SCAN single point, 8 runs (spin-polarised): from 15 s (8 atoms, 384 k-points, light settings) to 30 s (8 atoms, 810 k-points) on 4 vCPUs (AMD EPYC), summing to 3.1 min.", "r²SCAN single point, 4 runs (spin-polarised): from 13 s (16 atoms, 192 k-points, light settings) to 40 s (16 atoms, 392 k-points) on 16 vCPUs, summing to 1.8 min.", "r²SCAN single point with band energies (16 atoms, 392 k-points, bands at 100 k-points, spin-polarised): 59 s on 16 vCPUs (Intel Xeon).", "Together these used 70 vCPU-minutes."]}}